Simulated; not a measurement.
{"formula": "Ca2CoCuN", "space_group": "P4/mmm", "property": "optical response and colour of a metal", "method": {"name": "r²SCAN", "program": "dft", "known_error": "In our tests on 21 metals, its reflectance near 633 nm missed the measured one by 4 percentage points in the median, but by 19 to 28 in copper, TiN and AuAl₂, and in an earlier test by 38 in VN."}, "notes": ["The spectrum is that of independent particles, without local fields or spin–orbit coupling. The free electrons' damping isn't calculated, but taken as 0.1 eV. The transitions between bands are smeared by 0.1 eV, and their lifetimes, which would smooth peaks and dips, are left out.", "A reflectance is a flat surface's at normal incidence, and the colour is that of its mirror reflection in daylight. They and ε are means over polarisations. The film is free-standing and has that mean ε, and the sunlight is AM1.5G. The sphere is far smaller than the wavelength, and a value for a range is a mean over photon energy. The dip is the lowest clear local minimum from 390 to 750 nm, and its place is only rough.", "r²SCAN puts the filled d bands of Cu too high, so any transitions from them begin too low, in a true metal by some tenths of an eV. These are the figures of the magnetic order that is given, and can change much with that order. The plasma energy and colour can be far off if the moments are false.", "The lowest plasmon is taken as the first energy at which ε₁ rises through zero with an ε₂ under 2, or under 5 if that zero is sharp. The strongest peak of energy loss can lie far higher.", "The remaining notes are on the crystal's structure and ground state.", "r²SCAN can give a metal moments that are too large, or that the real one lacks, and can choose the wrong order.", "r²SCAN puts the magnetic metals Cr, Fe and Co too low in energy beside many of their compounds, so this crystal's energy above the hull may be too high."], "structure": {"cell": {"a": 4.977, "c": 3.526}, "sites": [["Ca", "2e", 0, 0.5, 0.5], ["Co", "1a", 0, 0, 0], ["Cu", "1c", 0.5, 0.5, 0], ["N", "1b", 0, 0, 0.5]], "relaxed_in": "r²SCAN", "starting_structure": "a calculated one from the Alexandria database"}, "values": {"unscreened_plasma_energy_of_free_electrons_eV": 3.43, "least_unscreened_plasma_energy_over_polarisations_eV": 3.26, "polarisation_of_plasmon_and_onset": "along c", "lowest_plasmon_eV": 7.44, "interband_onset_eV": null, "reflectance_percent": {"450 nm": 45, "550 nm": 44, "633 nm": 48, "650 nm": 48}, "permittivity_at_633_nm": {"ε1": -0.96, "ε2": 13}, "dip_in_reflectance": {"wavelength_nm": 530, "reflectance_percent": 43}, "interband_ε2": {"0.5 eV": 32, "0.75 eV": 15, "1 eV": 16, "1.25 eV": 18, "1.5 eV": 15, "2 eV": 13, "3 eV": 9.7, "5 eV": 3.7}, "plasmonic_quality_−ε1/ε2_at_633_nm": 0.07, "colour_CIELAB": {"L*": 73, "a*": 3, "b*": 1, "C*": 3}, "sunlight_absorbed_by_an_opaque_piece_percent": 50, "daylight_through_a_10_nm_film_percent": 37, "width_of_hyperbolic_range_eV": 0.0, "absorption_of_a_small_sphere_in_water_um2_per_um3": {"400 to 700 nm": 22, "700 to 1350 nm": 8.7}, "mean_interband_ε2_from_800_to_2500_nm": 18}, "ground_state": {"method": "r²SCAN", "program": "dft", "energy_above_hull_meV_per_atom": 138, "magnetic_order": "antiferromagnetic"}, "notes_on_the_results": {"notes": ["The free electrons' plasma energy is 3.43 eV (3.3 across c and 3.7 along c). The plasmon is given for light polarised along c, where the crystal conducts best. That polarisation's ε₁ first rises through zero at 1.04 eV, but with an ε₂ of 20 that is too damped to count as a plasmon. The lowest zero that is sharp, or has little loss, is the plasmon at 7.44 eV. By axis, the lowest plasmons are: none under 8 eV (a zero at 1.06 eV is too damped) across c and 7.44 eV (a zero at 1.04 eV is too damped) along c.", "Up to 8 eV, the mean ε₂ of the transitions between bands has a local peak of 3.0 at 7.6 eV. For light polarised along c, the ε₂ of the transitions between bands is already over 1 at 0.3 eV, the lowest energy that is looked at, so no onset is given. A clear window, in which it stays under 1 just above the plasmon, is looked for only where the plasmon lies under 5 eV.", "At 633 nm, by axis, ε is 2.3 + 12i across c and −7.5 + 16i along c. Depending on the polarisation, it reflects 42% across c and 61% along c, a contrast of 19 points.", "The absorption of a small sphere of it in water has no strong, clear peak between 0.5 and 5 eV, but rises to 86 μm² per μm³ by 5 eV. The sphere's plasmon needs ε₁ near −3.5 and a small ε₂.", "From 1.42 eV to 2.92 eV, ε₁ is negative for one polarisation and positive for another, and that is the widest of several such stretches. But to count as hyperbolic it has to be larger in size than ε₂ in both, and no such range is 0.05 eV wide. Within that stretch it comes nearest at 1.82 eV, where ε is 2.4 + 12i across c and −4.6 + 21i along c."]}, "run_times": {"this_property": ["r²SCAN single point with independent-particle optics (10 atoms, 512 k-points, 144 bands, k·p interpolation between the k-points, spin-polarised): 65 s on 16 vCPUs (AMD EPYC)."]}}